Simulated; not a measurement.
{"material": "amorphous Si₆₅N₂₅H₁₀ at 2.243 g/cm³", "family": "covalent amorphous films", "design": {"base": "Si", "second": "H", "second_percent": 10, "third": "N", "third_percent": 25, "fourth": null, "fourth_percent": 0, "packing": 89}, "nominal_atomic_percent": {"H": 10.0, "N": 25.0, "Si": 65.0}, "method": "One cell of this glass, which learned potentials quenched from the melt and DFT then relaxed. One cell's values scatter about the glass's. Springs hindered gas molecules from forming while it was hot, and where there is Si they also hinder any O from bonding to C or H. The density is an input. So fast a quench leaves far more dangling bonds than a real film has, and the composition may really crystallise or unmix. VASP then calculated the cells in r²SCAN+rVV10 at one k-point, without spin. A cell counts as relaxed if no force is over 0.15 eV/Å. A learned potential proposes how the ions follow a strain or a field, and directions in which it slides are pinned. That can leave one cell's modulus a fifth too high. The moduli are Voigt's averages, an upper bound. Neighbours are counted within 0.4 Å of the sum of their covalent radii but not across four-membered rings, and their means are over the atoms other than hydrogen. The mean bond length averages each kind of bond's median, and leaves out bonds to hydrogen. The formation energy is from the elements' crystals and molecules, whose runs had their own cutoff and k-meshes, with no correction. The electrons' responses are plain r²SCAN's. The spectrum is of independent electrons on a finer mesh, with the empty bands raised by HSE06's shift. The index is at 633 nm, from ε∞ in a finite field, with that spectrum's dispersion. A defect's absorption can pull a cell's index below √ε∞.", "check_against_measurements": {"summary": "Against measurements on deposited films, at their measured densities, this method's mean error, and its root-mean-square error in a change, were: Young's modulus 15% high and 31% (9 cases, and 4 with no value); index 31% high and 76% (10 cases, and 7 with no value); dielectric constant κ 4% low and 23% (13 cases, and 1 with no value). Over amorphous materials of all sorts, they were 1% high and 2% for 50 bond lengths, and 1% high and 13% for 53 coordination numbers. The index did no better than predicting no change. No formation energy or thermal conductivity was compared.", "properties": {"Young's modulus": {"bar": "missed, with an error in a change of 31%, against a bar of 22% and 143% for predicting no change", "least_change_taken_as_resolved": "37%"}, "dielectric constant κ": {"bar": "missed, with an error in a change of 23%, against a bar of 15% and 40% for predicting no change", "least_change_taken_as_resolved": "27%"}, "mean bond length": {"bar": "missed, with an error in a change of 2.7% among films, against a bar of 2% and 22% for predicting no change", "least_change_taken_as_resolved": "4%"}, "mean coordination number": {"bar": "missed, with an error in a change of 13% (15% among films), against a bar of 10% and 69% for predicting no change", "least_change_taken_as_resolved": "17%"}}, "failed": {"refractive index": "an error in a change of 76%, against a bar of 3.5% and 18% for predicting no change"}}, "atoms_in_the_cell": {"H": 11, "N": 27, "Si": 71}, "density_g_per_cm3": 2.243, "youngs_modulus_gpa": 111.121, "mean_coordination": 3.663, "mean_bond_length_angstrom": 2.085, "formation_energy_ev_per_atom": -0.292, "pressure_gpa": -1.964, "static_dielectric_constant": 11.439, "refractive_index": 3.254, "bulk_modulus_gpa": 69.24, "shear_modulus_gpa": 45.079, "electronic_dielectric_constant": 8.858, "hse06_gap_between_levels_at_gamma_ev": 0.892, "failures": [], "structure_from_the_learned_potential": {"cubic_cell_side_angstrom": 12.084, "positions_angstrom": {"H": [[4.117, 10.138, 3.541], [9.076, 7.733, 12.064], [11.554, 3.208, 5.056], [7.819, 7.161, 2.935], [9.78, 11.001, 11.512], [8.812, 10.433, 2.704], [0.376, 11.718, 1.969], [9.762, 0.778, 1.887], [9.138, 0.192, 9.697], [3.856, 0.775, 10.261], [10.738, 9.874, 0.618]], "N": [[7.765, 7.965, 5.889], [0.238, 7.342, 2.824], [0.685, 5.1, 1.923], [11.951, 8.432, 8.274], [1.763, 2.471, 4.229], [9.209, 1.795, 4.203], [8.219, 5.208, 11.851], [11.593, 6.883, 0.019], [1.668, 5.535, 4.599], [10.069, 6.785, 7.009], [1.981, 8.257, 12.059], [0.585, 5.796, 7.396], [8.794, 3.232, 1.718], [10.912, 4.288, 0.121], [0.668, 10.707, 6.454], [11.72, 0.659, 4.608], [2.983, 6.897, 2.337], [11.646, 9.506, 0.872], [1.997, 9.695, 2.257], [11.847, 10.0, 3.787], [10.009, 7.706, 4.267], [11.439, 2.664, 2.532], [0.333, 7.978, 5.601], [10.769, 5.885, 9.559], [9.913, 5.887, 2.017], [2.083, 11.702, 4.214], [10.187, 9.506, 6.354]], "Si": [[1.353, 6.609, 6.006], [1.088, 4.223, 8.1], [2.044, 11.324, 7.485], [5.963, 7.136, 0.959], [5.887, 9.652, 8.777], [3.705, 0.189, 1.165], [3.626, 1.152, 6.915], [5.282, 6.119, 11.053], [5.823, 11.336, 1.482], [6.662, 8.963, 4.932], [8.372, 4.874, 4.906], [9.648, 5.131, 6.762], [1.537, 6.178, 2.981], [4.254, 3.823, 2.996], [7.962, 10.619, 3.924], [9.54, 0.338, 11.131], [6.047, 2.281, 3.616], [4.16, 5.531, 7.87], [4.594, 6.2, 2.676], [3.719, 2.516, 0.959], [3.526, 7.412, 6.507], [11.49, 2.653, 8.795], [1.547, 4.531, 10.404], [7.879, 6.941, 11.711], [0.083, 3.638, 1.252], [9.128, 10.875, 5.984], [7.703, 1.84, 7.429], [6.491, 5.71, 8.053], [2.568, 4.003, 4.698], [11.877, 9.233, 6.737], [5.482, 10.856, 5.841], [6.058, 11.973, 3.773], [9.097, 6.531, 3.377], [5.077, 7.207, 4.728], [7.176, 11.411, 7.384], [1.178, 11.447, 9.719], [6.929, 6.411, 5.91], [0.067, 2.278, 4.074], [1.566, 2.651, 11.846], [0.502, 11.24, 4.78], [11.387, 6.773, 8.16], [0.377, 10.249, 2.158], [7.623, 3.829, 8.853], [6.698, 7.444, 9.632], [2.857, 8.441, 1.442], [9.386, 4.632, 0.893], [10.148, 0.806, 5.316], [5.021, 9.225, 0.775], [7.208, 2.473, 1.61], [4.489, 9.795, 10.644], [9.958, 4.405, 8.928], [3.043, 3.578, 6.978], [7.316, 0.621, 0.178], [9.792, 2.093, 2.563], [11.648, 8.272, 4.078], [5.816, 2.474, 11.831], [11.608, 5.503, 11.067], [11.953, 1.204, 10.613], [0.264, 8.399, 11.829], [6.873, 4.361, 11.039], [9.471, 7.998, 5.909], [11.538, 6.33, 1.653], [9.989, 1.89, 7.287], [2.593, 1.115, 4.902], [3.191, 11.712, 10.967], [2.7, 8.24, 10.438], [3.276, 6.0, 9.99], [7.859, 2.609, 5.047], [2.986, 10.903, 2.958], [0.65, 9.133, 9.675], [3.939, 9.701, 7.257]]}}, "structure_relaxed_by_dft": {"cubic_cell_side_angstrom": 12.084, "positions_angstrom": {"H": [[4.117, 10.171, 3.531], [9.105, 7.741, 12.059], [11.575, 3.255, 5.039], [7.814, 7.134, 2.932], [9.78, 11.003, 11.563], [8.853, 10.474, 2.707], [0.356, 11.733, 1.951], [9.793, 0.748, 1.851], [9.124, 0.095, 9.636], [3.794, 0.781, 10.273], [10.72, 9.892, 0.619]], "N": [[7.769, 7.955, 5.895], [0.244, 7.335, 2.84], [0.685, 5.083, 1.946], [11.942, 8.43, 8.284], [1.787, 2.466, 4.26], [9.192, 1.759, 4.181], [8.225, 5.196, 11.847], [11.622, 6.866, 0.043], [1.665, 5.528, 4.612], [10.092, 6.757, 6.976], [1.967, 8.291, 12.058], [0.589, 5.797, 7.41], [8.806, 3.216, 1.72], [10.924, 4.276, 0.127], [0.666, 10.703, 6.461], [11.721, 0.678, 4.625], [2.983, 6.905, 2.333], [11.613, 9.493, 0.892], [1.981, 9.702, 2.27], [11.85, 10.003, 3.793], [10.014, 7.702, 4.263], [11.455, 2.637, 2.526], [0.348, 7.978, 5.607], [10.773, 5.92, 9.595], [9.914, 5.874, 2.02], [2.081, 11.714, 4.24], [10.193, 9.49, 6.357]], "Si": [[1.366, 6.608, 6.019], [1.072, 4.216, 8.107], [2.032, 11.32, 7.492], [5.968, 7.143, 0.962], [5.885, 9.649, 8.761], [3.683, 0.184, 1.164], [3.605, 1.171, 6.987], [5.292, 6.152, 11.053], [5.809, 11.326, 1.463], [6.676, 8.958, 4.915], [8.376, 4.881, 4.921], [9.657, 5.072, 6.794], [1.539, 6.169, 2.987], [4.263, 3.825, 2.987], [7.998, 10.605, 3.927], [9.503, 0.301, 11.071], [6.044, 2.275, 3.601], [4.176, 5.537, 7.891], [4.598, 6.206, 2.671], [3.703, 2.513, 0.959], [3.541, 7.398, 6.497], [11.467, 2.661, 8.728], [1.56, 4.525, 10.407], [7.902, 6.938, 11.721], [0.093, 3.624, 1.255], [9.14, 10.862, 5.989], [7.72, 1.862, 7.392], [6.512, 5.706, 8.058], [2.59, 4.008, 4.714], [11.877, 9.224, 6.741], [5.525, 10.828, 5.816], [6.073, 11.954, 3.759], [9.098, 6.52, 3.388], [5.097, 7.181, 4.722], [7.184, 11.422, 7.398], [1.152, 11.438, 9.734], [6.93, 6.392, 5.914], [0.083, 2.292, 4.079], [1.57, 2.654, 11.837], [0.48, 11.25, 4.791], [11.378, 6.764, 8.16], [0.354, 10.259, 2.16], [7.645, 3.812, 8.83], [6.698, 7.446, 9.633], [2.846, 8.451, 1.443], [9.395, 4.616, 0.894], [10.14, 0.804, 5.343], [5.017, 9.219, 0.76], [7.22, 2.452, 1.609], [4.474, 9.786, 10.629], [9.962, 4.444, 8.952], [3.051, 3.59, 7.008], [7.29, 0.632, 0.169], [9.806, 2.053, 2.553], [11.649, 8.275, 4.089], [5.797, 2.495, 11.832], [11.622, 5.497, 11.084], [11.915, 1.23, 10.569], [0.242, 8.4, 11.844], [6.869, 4.364, 11.011], [9.473, 7.981, 5.91], [11.541, 6.32, 1.676], [9.976, 2.21, 7.098], [2.545, 1.104, 5.002], [3.168, 11.692, 10.978], [2.684, 8.241, 10.436], [3.276, 6.008, 10.007], [7.858, 2.632, 5.008], [2.965, 10.918, 2.971], [0.63, 9.117, 9.684], [3.945, 9.701, 7.214]]}}, "run_times": ["melt and quenches on learned NEPs in LAMMPS, and an anneal on PET-MAD-S 1.6, 6 runs (108 to 109 atoms): 2,814 to 3,683 s each on 4 vCPUs (Intel Xeon).", "r²SCAN+rVV10 relaxation in VASP, 6 runs (108 to 109 atoms): 371 to 1,136 s each on 16 vCPUs (AMD EPYC, Intel Xeon).", "r²SCAN response to a field in VASP, 3 runs (108 to 109 atoms): 1,288 to 4,168 s each on 16 vCPUs (AMD EPYC, Intel Xeon).", "r²SCAN response to a field in VASP (again, by damped steps, as the Born charges had missed their sum rule) (108 atoms): 5,479 s on 16 vCPUs (AMD EPYC).", "r²SCAN+rVV10 force constants in VASP, 3 runs (108 to 109 atoms): 709 to 889 s each on 16 vCPUs (AMD EPYC).", "r²SCAN+rVV10 elastic constants in VASP, 6 runs (108 to 109 atoms): 823 to 1,857 s each on 16 vCPUs (AMD EPYC, Intel Xeon).", "HSE06 levels in VASP, 4 runs (108 to 109 atoms): 98 to 259 s each on 16 vCPUs (AMD EPYC, Intel Xeon).", "r²SCAN optical spectrum in VASP, 4 runs (108 to 109 atoms): 497 to 1,063 s each on 16 vCPUs (AMD EPYC, Intel Xeon).", "r²SCAN response to a field in VASP, with no result: 96 s on 16 vCPUs (AMD EPYC)."]}